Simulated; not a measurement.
{"formula": "Ca3Al3SbSi2O14", "space_group": "P321", "property": "vacancy", "of": {"defect": "Si vacancy", "charge": 0}, "method": {"name": "r²SCAN supercell, relaxed in a fixed cell", "program": "dft", "known_error": "In 25 pure metals the vacancy's energy was 0.3 eV from the measured one on average and up to 1.1 eV off, and five vacancies other than O's in compounds with a gap were 0.2 to 1.1 eV too low; no alloy or metallic compound was checked, and of magnetic compounds only two oxides, whose O vacancies were 0.3 and 0.9 eV too high."}, "notes": ["It is in a supercell of 138 atoms that repeats every 12.7 Å.", "In the compound the chemical potential of Si is at most its element's, and wherever it is lower, the vacancy costs less by as much.", "Only the neutral defect was calculated, though in a crystal with a gap a charged one may cost less.", "The values leave out spin–orbit coupling.", "The remaining notes are on the crystal's structure and ground state.", "The gap in r²SCAN is typically 20 to 30% too narrow, by our tests."], "caution": "Some of these results are doubtful; see the notes after them.", "values": {"formation_energy_with_its_atom_put_in_its_element_eV": 12.59, "element_as": "Si (space group Fd-3m)", "change_of_net_moment_muB": 0.0}, "structure": {"cell": {"a": 8.019, "c": 4.92}, "sites": [["Ca", "3e", 0.4254, 0, 0], ["Al", "3f", 0.7441, 0, 0.5], ["Sb", "1a", 0, 0, 0], ["Si", "2d", "1/3", "2/3", 0.4586], ["O", "2d", "1/3", "2/3", 0.7836], ["O", "6g", 0.0928, 0.227, 0.7608], ["O", "6g", 0.1562, 0.6849, 0.323]], "relaxed_in": "r²SCAN", "starting_structure": "a calculated one from the Materials Cloud three-dimensional crystals database, as copied in the data set Massive Atomic Diversity"}, "ground_state": {"method": "r²SCAN", "program": "dft", "energy_above_hull_meV_per_atom": 3, "magnetic_order": "none"}, "notes_on_the_results": {"notes": ["With no atom moved, it would take 18.34 eV in a run without spin, and perhaps far less with spin.", "Relaxing moves the nearest atoms: 4 O by between 0.81 Å inwards and 0.36 Å outwards. That counts only the distance from the site, and the whole move is up to 1.55 Å. The distances that shorten by 0.4 Å or more, to under 3.6 Å, are 1 Ca–O from 2.85 to 2.23 Å, 1 Ca–Ca from 4.14 to 3.56 Å, 2 O–O from 2.72 to 1.45 Å, 1 Al–O from 2.77 to 2.14 Å, 1 Al–Ca from 3.86 to 3.44 Å, 1 Ca–O from 4.54 to 3.03 Å and 5 more, which may include new bonds.", "The crystal's gap in r²SCAN is 4.89 eV, and the vacancy leaves 2.0 electrons in it, about 0.6 eV above the valence band, and 4.0 electrons in it, about 1.0 eV above the valence band.", "A learned potential (PET-OMat) gave DFT its first guess. It also pushed the atoms around this vacancy to look for other minima, and the lowest that it reached in that way led DFT to the form that counts. Such a search can miss a still lower one. Five further starting structures for DFT had a new bond or two between the vacancy's anions, or one anion moved into the empty site. Those gave no clearly lower form. Also relaxed: the same site from a starting structure with bonded anions, 0.80 eV higher (its largest move is O's 1.54 Å, its shortest new contact is O–O at 1.41 Å and its highest filled level lies about 1.6 eV above the valence band); the same site from a starting structure with an anion in the empty site, 0.91 eV higher (its largest move is O's 1.72 Å, its shortest new contact is O–O at 1.41 Å and its highest filled level lies about 1.6 eV above the valence band); the same site from a starting structure with bonded anions, 1.03 eV higher (its largest move is O's 2.27 Å, its shortest new contact is O–O at 1.49 Å and its highest filled level lies about 1.2 eV above the valence band); the same site from the undistorted crystal, 1.63 eV higher."]}, "run_times": {"this_property": ["The learned potential PET-OMat, relaxations of a supercell with a vacancy (137 atoms, 1 defect position): 2.6 min on 16 vCPUs (AMD EPYC).", "r²SCAN relaxation in a fixed cell, 8 runs (4 k-points): from 43 s (138 atoms, 6 steps) to 1.7 min (137 atoms, 17 steps) on 16 vCPUs (AMD EPYC), summing to 9.9 min.", "r²SCAN single point, 16 runs (137 atoms): from 23 s (4 k-points, spin-polarised) to 89 s (16 k-points) on 16 vCPUs (AMD EPYC), summing to 13 min.", "r²SCAN single point, 2 runs (23 atoms): 10 s (24 k-points) and 21 s (96 k-points) on 4 vCPUs (AMD EPYC).", "Together these used 6.9 vCPU-hours.", "Its runs, timed or not, include those on the perfect crystal, but not any shared ones behind its element's energy."]}}